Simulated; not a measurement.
{"formula": "Bi3Mn2Sb3O14", "space_group": "R-3m", "property": "surface energy and band edges", "of": {"face": "(1 0 -1 1)", "terminations": ["half a plane of O, with O at 0.22 Å beneath it as cut", "half a plane of O, with 3 O at 1.40 Å beneath it as cut"]}, "method": {"name": "r²SCAN+U (U = 1.7 eV on Mn) on a slab, with HSE06 for the band edges that are marked so", "program": "dft"}, "notes": ["The cut leaves half of one plane on each side, and a face that ends in a whole plane can have very different values.", "The cut breaks 8.5 Bi–O (2.36 to 2.69 Å), 4.2 Sb–O (2.00 Å) and 2.1 Mn–O (2.17 Å) bonds per nm², besides 4.2 Mn–O (2.61 Å) contacts, for the two new faces together.", "The slab's two sides differ, so its energy and stress are their means, and any pair of numbers is in the order of the terminations.", "With a U, the d or f electrons at a face may have several states, and no other was sought.", "The slab is bare and stoichiometric. A learned potential (PET-OMat) chose its cut and starting positions, from which r²SCAN+U relaxed it, with its middle held.", "The values leave out spin–orbit coupling.", "The remaining notes are on the crystal's structure and ground state.", "In our tests on oxides of divalent Mn or Ni, the gap in r²SCAN with a U was mostly too narrow, by up to 1.8 eV.", "With spin–orbit coupling a gap in r²SCAN+U is usually too narrow, so it needn't be nearer the real one than the gap without.", "r²SCAN+U can choose the wrong magnetic order, or give one to a crystal that really has none."], "caution": "Some of these results are doubtful; see the notes after them.", "structure": {"cell": {"a": 7.469, "c": 17.813}, "sites": [["Bi", "9d", 0.5, 0, 0.5], ["Mn", "3a", 0, 0, 0], ["Mn", "3b", 0, 0, 0.5], ["Sb", "9e", 0.5, 0, 0], ["O", "6c", 0, 0, 0.1132], ["O", "18h", 0.1329, 0.8671, 0.6841], ["O", "18h", 0.148, 0.852, 0.4422]], "relaxed_in": "r²SCAN+U (U = 1.7 eV on Mn)", "starting_structure": "a calculated one from the Materials Project", "slab": {"atoms": 132, "thickness_A": 18.2, "surface_cell": {"a": 7.47, "b": 12.63, "gamma": 90.0}}}, "values": {"mean_surface_energy_J_per_m2": null, "ionisation_energy_eV": null, "electron_affinity_eV": null}, "ground_state": {"method": "r²SCAN+U", "program": "dft", "energy_above_hull_meV_per_atom": 0, "magnetic_order": "ferrimagnetic"}, "notes_on_the_results": {"notes": ["The slab, or the cell that it's set against, may not have kept the crystal's state of spins and orbitals, since the slab has under a quarter of that cell's gap. So its figures are unreliable, and none is given as a value."], "on_the_method": {"known_error": "None applies, since it gives no value."}}, "run_times": {"this_property": ["The learned potential PET-OMat, first guess at the structure, which DFT may not use (22 atoms): 8 s on 4 vCPUs (AMD EPYC).", "The learned potential PET-OMat, screening and relaxations of candidate slabs, 5 runs: from 3.9 min (at most 200 atoms, 4 faces) to 7.6 min (at most 96 atoms, 8 faces) on 16 vCPUs, summing to 27 min.", "r²SCAN+U single point, 24 runs (spin-polarised): from 23 s (44 atoms, 9 k-points, cell with vacuum) to 22 min (132 atoms, 40 k-points, cell with vacuum) on 16 vCPUs, summing to 93 min.", "r²SCAN+U single point, 4 runs (22 atoms, spin-polarised): from 43 s (36 k-points) to 62 s (42 k-points) on 4 vCPUs (Intel Xeon), summing to 3.3 min.", "r²SCAN+U relaxation in a fixed cell, 7 runs (spin-polarised, cell with vacuum): from 50 s (44 atoms, 9 k-points, 8 steps) to 19 min (132 atoms, 15 k-points, 5 steps) on 16 vCPUs, summing to 48 min.", "r²SCAN+U single point with band energies, 3 runs (spin-polarised, cell with vacuum): from 93 s (66 atoms, 16 k-points, bands at 16 k-points) to 33 min (132 atoms, 40 k-points, bands at 14 k-points) on 16 vCPUs, summing to 38 min.", "r²SCAN+U single point with band energies (22 atoms, 3×3×3 k-mesh, bands at 1 k-point, spin-polarised): 26 s on 4 vCPUs (Intel Xeon).", "HSE06 single point with band energies (22 atoms, 3×3×3 k-mesh, bands at 1 k-point, spin-polarised): 28 s on 16 vCPUs (AMD EPYC).", "HSE06 single point, 3 runs (spin-polarised, cell with vacuum): from 2.9 min (44 atoms, 9 k-points) to 30 min (88 atoms, 6 k-points) on 16 vCPUs, summing to 37 min.", "Together these used 65 vCPU-hours.", "These runs were for 6 cuts of its faces together."]}}